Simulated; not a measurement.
{"formula": "Bi4ZnO9", "space_group": "P2/c", "property": "relaxed structure and formation energy", "method": {"name": "r²SCAN", "program": "dft", "known_error": "On oxides and halides in our tests, it missed measured formation enthalpies by 0.07 eV per atom and volumes by 1% on average. Its competing phases and elements may have used any of our builds. Put on one zero, their energies agreed within 0.13 meV per atom in nine of ten, but about one magnetic run in fifty ended in another state."}, "notes": ["A learned potential took the relaxation's first steps, and DFT finished it. No distortion of lower symmetry was looked for, except any that an order of spins or orbitals brings, so the crystal may be unstable against one.", "The values with spin–orbit coupling rest on a further run, with no atom moved. All the others leave it out. In our tests on four compounds of Pb, formation energies lay 0.12 eV per atom below measured enthalpies on average without the coupling, and 0.03 below with it.", "The hull is built from a list of measured and predicted phases of these elements, in the same method. Most of those were relaxed by a learned potential and then loosely by DFT, which in a few left the potential's cell as it was.", "Without spin–orbit coupling, which lowers free atoms of Tl, Pb, Bi and Po, the cohesive energy is too high.", "A label such as Bi1 counts that element's sites, in the structure's order.", "The formation energy is relative to rhombohedral Bi, hcp Zn and O₂ molecules.", "Our list of phases has no other structure of this formula, so none was compared.", "The relaxed crystal is itself among the listed phases, one from the Materials Project.", "The gap of an oxide of Zn, Cd, In or tetravalent Sn in r²SCAN is often half the real one."], "structure": {"cell": {"a": 8.087, "b": 5.69, "c": 11.118, "beta": 128.01}, "sites": [["Bi", "4g", 0.2049, 0.1856, 0.0628], ["Bi", "4g", 0.3701, 0.283, 0.849], ["Zn", "2e", 0, 0.2103, 0.25], ["O", "2f", 0.5, 0.0515, 0.25], ["O", "4g", 0.1212, 0.1452, 0.612], ["O", "4g", 0.1686, 0.3785, 0.2038], ["O", "4g", 0.2407, 0.0016, 0.4136], ["O", "4g", 0.3097, 0.4537, -0.0009]], "relaxed_in": "r²SCAN", "before_relaxation": {"source": "a calculated one from the Alexandria database", "space_group": "P2/c", "cell": {"a": 8.226, "b": 5.738, "c": 11.333, "beta": 127.78}, "sites": [["Bi", "4g", 0.2084, 0.1798, 0.0658], ["Bi", "4g", 0.3669, 0.2899, 0.8481], ["Zn", "2e", 0, 0.1996, 0.25], ["O", "2f", 0.5, 0.0278, 0.25], ["O", "4g", 0.1186, 0.1508, 0.6109], ["O", "4g", 0.1702, 0.3742, 0.2075], ["O", "4g", 0.2413, 0, 0.4137], ["O", "4g", 0.3258, 0.4538, 0.0121]]}}, "values": {"formation_energy_eV_per_atom": -1.113, "energy_above_hull_meV_per_atom": 64, "cohesive_energy_eV_per_atom": 3.7, "band_gap_eV": 1.65, "gap_is_direct": true, "least_direct_gap_eV": 1.65, "density_g_per_cm3": 8.61, "volume_Å3_per_atom": 14.4, "magnetic_order": "none", "formation_energy_with_spin_orbit_eV_per_atom": -0.977, "band_gap_with_spin_orbit_eV": 1.64, "least_direct_gap_with_spin_orbit_eV": 1.64, "dimensions_of_bonding": 3, "is_polar": false, "nearest_neighbours_Å": {"Zn–O": 1.98, "Bi–O": 2.07}, "neighbours": {"Bi1": "6 O at 2.07 to 2.18 Å [BiO₆ octahedron, angles 75 to 108°]", "Bi2": "7 O at 2.23 to 3.03 Å", "Zn": "4 O (2 at 1.98 and 2 at 2.04 Å) [ZnO₄ tetrahedron, angles 95 to 122°]", "O1": "4 Bi (2 at 2.12 and 2 at 2.71 Å, the nearest two 138° apart)", "O2": "3 Bi (1 at 2.12, 1 at 2.18 and 1 at 2.25 Å)", "O3": "1 Zn at 1.98 Å and 2 Bi at 2.08 and 2.39 Å", "O4": "1 Zn at 2.04 Å and 3 Bi (1 at 2.14, 1 at 2.27 and 1 at 3.03 Å)", "O5": "3 Bi (1 at 2.07, 1 at 2.23 and 1 at 2.53 Å, the nearest two 105° apart)"}, "shortest_distances_of_other_pairs_Å": {"Bi–Zn": 3.37, "Bi–Bi": 3.41}, "lowest_mixture_of_other_formulas": [{"formula": "BiO2", "space_group": "C2/c", "share_of_atoms": 0.857, "formation_energy_eV_per_atom": -1.1, "structure_is_from": "the Materials Project"}, {"formula": "ZnO", "space_group": "P6_3mc", "share_of_atoms": 0.143, "formation_energy_eV_per_atom": -1.636, "structure_is_from": "the Materials Project"}], "energy_above_that_mixture_meV_per_atom": 64}, "notes_on_the_results": {"notes": ["Through its 6 O, Bi1 shares edges with 4 Bi, and corners with 4 Bi (Bi–O–Bi 125 to 138°) and 2 Zn. Through its 7 O, Bi2 shares edges with 5 Bi, and corners with 4 Bi and 3 Zn. Through its 4 O, Zn shares corners with 10 Bi.", "No moments survive from a start with parallel spins.", "The band gap is direct, at a point near k = (0.37, 0.5, −0.78). The valence bands are as high at the zone-boundary point k = (0.5, 0.5, 0), to within 0.01 eV. Here k is in the reciprocal axes of the conventional cell."]}, "run_times": {"relaxation_and_ground_state": ["The learned potential PET-MAD, first guess at the structure, which DFT may not use (28 atoms): 11 s on 4 vCPUs (Intel Xeon).", "r²SCAN single point, 2 runs (28 atoms): 10 s (24 k-points, spin-polarised) and 14 s (100 k-points) on 16 vCPUs (AMD EPYC).", "r²SCAN single point (28 atoms, 18 k-points): 13 s on 4 vCPUs (AMD EPYC).", "r²SCAN relaxation (28 atoms, 24 k-points, 8 steps): 14 s on 16 vCPUs (AMD EPYC).", "r²SCAN single point with band energies, 3 runs (28 atoms, 24 k-points): from 8 s (bands at 11 k-points) to 17 s (bands at 49 k-points) on 16 vCPUs (AMD EPYC), summing to 41 s.", "r²SCAN+SOC single point with band energies (28 atoms, 18 k-points, bands at 13 k-points): 20 s on 16 vCPUs (AMD EPYC).", "Together these used 28 vCPU-minutes."]}}